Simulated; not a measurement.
{"formula": "Ba2Au3Sn", "space_group": "Pmm2", "property": "Mössbauer parameters", "of": {"nucleus": "197Au"}, "method": {"name": "r²SCAN", "program": "dft", "known_error": "Those of linear gold(I) were 11 to 38% too small, and those of square-planar gold(III) up to 1.9 mm/s off, most of all where the measured one is near zero."}, "notes": ["Spin–orbit coupling is left out, which can move the gradients at and beside Au and Sn. In our tests it moved some heavy elements' by next to nothing, and Bi's in Bi₂Se₃ by over half.", "Where the asymmetry is near 1, the signs and Vzz's axis say little.", "The line was fitted to shifts from −1.47 to +2.45 mm/s, so one outside that range may be further off."], "values": {"sites": {"Au1": {"isomer_shift_mm_per_s": null, "quadrupole_splitting_mm_per_s": 3.78, "Vzz_1e21_V_per_m2": 35.0, "asymmetry": 0.31, "Vzz_axis": "along a"}, "Au2": {"isomer_shift_mm_per_s": null, "quadrupole_splitting_mm_per_s": 4.77, "Vzz_1e21_V_per_m2": 39.2, "asymmetry": 0.97}, "Au3": {"isomer_shift_mm_per_s": null, "quadrupole_splitting_mm_per_s": 4.18, "Vzz_1e21_V_per_m2": 36.6, "asymmetry": 0.68, "Vzz_axis": "along a"}}}, "structure": {"cell": {"a": 4.268, "b": 4.916, "c": 8.425}, "sites": [["Ba", "1a", 0, 0, 0], ["Ba", "1b", 0, 0.5, 0.465], ["Au", "1c", 0.5, 0, 0.3208], ["Au", "1c", 0.5, 0, 0.6615], ["Au", "1d", 0.5, 0.5, 0.1394], ["Sn", "1d", 0.5, 0.5, 0.8034]], "relaxed_in": "r²SCAN", "starting_structure": "a calculated one from the Alexandria database"}, "ground_state": {"method": "r²SCAN", "program": "dft", "energy_above_hull_meV_per_atom": 42, "magnetic_order": "none"}, "notes_on_the_results": {"notes": ["The parameters are for atoms at rest. Velocities are for the γ ray of 77.3 keV. The splitting has the sign of eQVzz, for the ground level's tabulated quadrupole moment Q of +547 mb (Stone, IAEA, INDC(NDS)-0833, 2021). A site's number counts its element's sites in the structure's order.", "At Au1 the isomer shift comes out as +5.45 mm/s.", "At Au2 the isomer shift comes out as +4.08 mm/s.", "At Au2 the asymmetry is so near 1 that the quadrupole splitting and Vzz have no sign.", "At Au3 the isomer shift comes out as +5.44 mm/s.", "By Löwdin's projections in the DFT code, Au1's d orbitals hold 9.74 electrons, and dxy + dx²−y² − (dxz + dyz)/2 − dz² is 0.00, with z along the axis of Vzz; Au2's d orbitals hold 9.70 electrons, and dxy + dx²−y² − (dxz + dyz)/2 − dz² is −0.05, with z along the axis of Vzz; Au3's d orbitals hold 9.71 electrons, and dxy + dx²−y² − (dxz + dyz)/2 − dz² is −0.02, with z along the axis of Vzz. These counts move charge from anions to cations, so they compare only between sites with like neighbours, and to about 0.03 electron. A positive imbalance makes Vzz more positive, but uneven p orbitals, which aren't counted, often outweigh it.", "The isomer shift is against a source in Pt, from the density at the nucleus by a straight line that is fitted to the measured shifts of 12 sites. It misses those by nearly a fifth of their range, so the shift isn't given as a value."]}, "run_times": {"this_property": ["r²SCAN single point with electric field gradients (6 atoms, 2,156 k-points): 84 s on 4 vCPUs (Intel Xeon).", "r²SCAN single point with electric field gradients on a coarser k-mesh as a check (6 atoms, 1,080 k-points): 75 s on 4 vCPUs (Intel Xeon).", "r²SCAN single point (6 atoms, 500 k-points): 34 s on 4 vCPUs (AMD EPYC).", "Together these used 13 vCPU-minutes."]}}